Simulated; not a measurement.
{"subject": "A step of wet etching: the Si–Br bond of Si(SiH₃)₃–Br, attacked in water by F⁻, with 4 further water molecules", "context": "The cluster is a free molecule that stands for one site of silicon after a halogen's etch, with no lattice to hold it. The etchant is met in ammonium fluoride and buffered HF. Clusters and etchants are crossed systematically, so this needn't be a workable etch, and one step's rate isn't a film's etch rate.", "cluster_smiles": "[SiH3][Si:1]([SiH3])([SiH3])[Br:2]", "etchant_smiles": "[F-:3]", "numbered_atoms": "1 is the centre, 2 leaves it, and 3 or an atom like it attacks. Protons on N, O, S and halogens are free to move, so the names are of the starting forms.", "total_charge": -1, "method": {"search": "A learned potential (OrbMol-v2), with a correction for the solvent that we fitted to DFT, searched at random for the complexes, intermediates and saddles, with protons passing directly or by way of the other molecules. It kept only paths on which the named etchant breaks the named bond, though a water may bind the centre too, and which leave the cluster's other bonds whole. So an attack by another of the molecules, on another bond or on a capping group may be faster. Most of that search ran on a quicker network that we taught to copy the potential, which then refined the lowest. All structures are closed shells, so no path by way of radicals, or of the solid's own electrons and holes, was searched.", "structures_and_vibrations": "B3LYP-D4 in PySCF, in a C-PCM continuum of water with SMD's radii (but at least 2 Å for metals), then converged the lowest candidates, followed each saddle downhill to both its ends by relaxations in short steps, and gave the vibrations, by differences of its forces. Its basis is def2-SVP on H to F, and def2-TZVP on heavier atoms without the main groups' f functions, with diffuse functions on N, chalcogens and halogens. Every structure, vibration and energy here is from DFT or beyond. ", "energies": "Final energies are single points by PySCF, in the def2-TZVPD basis with density fitting, in SMD's continuum of water at 25 °C, with SMD18's radii for Br and I and at least 2 Å for each metal. Elements past Kr have def2's scalar-relativistic core potentials, and there is no other relativity, no spin–orbit coupling and no counterpoise correction. The second continuum is C-PCM, with 1.2 times the van der Waals radii (1.32 Å for H, and at least 2.4 Å for metals) and no surface tensions. The values in a vacuum are on the same structures. There most ions with two or more negative charges don't bind their last electrons, which only the basis holds in. CCSD(T) is a composite estimate of its basis limit in a vacuum, with ωB97M-V's solvation energy added: Hartree–Fock in quadruple zeta, MP2's correlation extrapolated from triple and quadruple zeta (both by PySCF), and Psi4's DLPNO-CCSD(T) less its local MP2 in triple zeta, with its normal cut-offs, but for a tight one on pairs and looser ones on triples. The bases are jun-cc-pV(n+d)Z for H, B to F and Al to Cl, cc-pwCVnZ for the d block, and aug-cc-pwCVnZ less its highest diffuse shell for the heavier p block, with core potentials from Cu on. The d block's outer cores and the heavier p block's d shells are correlated, and other cores are frozen. On 14 small reactions of ours, the local approximation was 0.014 eV (0.6% of their mean size) from canonical CCSD(T) on average, and at most 0.04 eV (3%), and bound every complex a little too weakly.", "charges_and_bond_orders": "Charges, Wiberg's bond orders (both in intrinsic atomic orbitals) and frontier levels are ωB97M-V's in SMD. Atoms are numbered by their lines in that point's own structure, and angles are in degrees.", "free_energies": "A free energy adds to each method's energy the zero-point and thermal terms of a rigid rotor and harmonic oscillator, with Grimme's free-rotor entropy for soft modes, at 1 mol/L. Each state is the lowest arrangement that was found for it, with no symmetry number or entropy of conformers, so values are for one bond. Changes of conformer and of hydrogen bonds, the moves of protons away from an intermediate's centre or within the reactants' and products' complexes, and a metal's uptake of water are all taken to be fast.", "barriers_and_rates": "The barrier is the largest rise in free energy along the path, from the separate reactants, their complex, or any intermediate that is reached before that rise's top. B3LYP-D4, with estimated thermal terms, judges which minima off the path are so reached. But where such a minimum seemed deep enough to raise the barrier, and its way in lay within about 30 kJ/mol of that top, ωB97M-V at 25 °C settles it for all methods. Every method's barrier is along the path that is lowest by ωB97M-V, which needn't be its own lowest. Rates are Eyring's, with no tunnelling or recrossing. The continuum is that of pure water at 25 °C at every temperature, which is a rough stand-in for a hot or concentrated bath, and its own entropy is counted in the energy. Bringing molecules together costs a gas's entropy here, so a barrier from the separate reactants probably grows too fast with temperature, by roughly 15 kJ/mol in 100 K, and these rates give no reliable activation energy."}, "known_errors": "These calculations missed their check against measurements, in every method. On 31 measured rates of molecules in water, ωB97M-V's barriers are 13 kJ/mol (17%) off on average, which is over a hundredfold in rate. It orders 49 of 53 clearly different pairs of molecules' rates rightly, but its differences are about as far off as the measured ones are large. Against 19 etch rates of Si, Ge and their compounds, each taken as one site's barrier, it's 27 kJ/mol (30%) off, and orders only 16 of 21 clear pairs rightly, so it doesn't predict selectivities. Its 22 activation energies are 30 kJ/mol (51%) too low on average. No molecule tested an oxidation, fluoride's attack on Si, or any bond of Si or Ge but Si–O, and nothing tested HfO₂, ZrO₂, a low-k film or any III–V compound but AlN. In our own tests, three new searches in place of the one, with an earlier and less thorough way of following them up, moved 102 barriers by 4 kJ/mol (6%) on average, 13 of them by over 10, and by at most 26. Converging and vibrating the structures again in a triple-zeta basis on every atom moved 21 smaller cases' barriers by 1.2 kJ/mol (1.4%) on average, and by at most 4. The forces leave out the grid's response. Adding it, on a finer grid, moved 34 structures' free energies by 0.3 kJ/mol on average (0.4% of a typical barrier), and by at most 3.", "separate_reactants": {"about": "The zero of every level is the cluster alone at 1 mol/L, and the etchant together with its waters at 1 mol/L, each in the continuum. The etchant's waters are arranged as in a further search, for forms with fewer hydrogen bonds, whose softer vibrations lower the free energy. ", "cluster": {"centre": "Si2", "centre's_charge": 0.14, "centre's_neighbours": [{"atoms": "Si2–Br5", "group": "Br, which leaves", "length_ang": 2.303, "bond_order": 0.86, "charge": -0.32, "hydrogen_bonds_accepted": 0}, {"atoms": "Si2–Si1", "group": "SiH₃", "length_ang": 2.346, "bond_order": 0.97, "charge": 0.42, "angle_from_the_leaving_atom": 106}, {"atoms": "Si2–Si3", "group": "SiH₃", "length_ang": 2.346, "bond_order": 0.97, "charge": 0.42, "angle_from_the_leaving_atom": 106}, {"atoms": "Si2–Si4", "group": "SiH₃", "length_ang": 2.346, "bond_order": 0.97, "charge": 0.42, "angle_from_the_leaving_atom": 106}], "highest_filled_eV": -9.547, "lowest_empty_eV": 0.407}, "etchant_with_its_waters": {"molecules": "F⁻ + 4 H₂O", "highest_filled_eV": -11.175, "imaginary_modes_counted_as_real_per_cm": ["52i", "10i"]}}, "mechanism": "associative: the centre takes a new group, and the bond breaks afterwards", "lowest_path_found": [{"point": "held point 1", "what": "No lower saddle was found for this part, in which Si2–F6 forms. In its place this is the structure relaxed with Si2–F6 held apart, from which DFT falls to the bonded side when it's let go.", "force_left_on_that_bond_eV_per_ang": 0.06, "free_energy_at_25_C_kJ_per_mol": {"ωB97M-V": 39.6, "PBE0-D3(BJ)": 47.9, "r²SCAN-D4": 41.0, "LC-ωPBE-D3(BJ)": 45.2, "ωB97M-V in C-PCM": 45.4}, "energy_without_thermal_terms_by_ωB97M-V_kJ_per_mol": -32.3, "centre": "Si2", "centre's_charge": 0.15, "centre's_neighbours": [{"atoms": "Si2–Br5", "group": "Br, which leaves", "length_ang": 2.339, "bond_order": 0.81, "charge": -0.35, "hydrogen_bonds_accepted": 0}, {"atoms": "Si2–Si1", "group": "SiH₃", "length_ang": 2.347, "bond_order": 0.98, "charge": 0.43, "angle_from_the_leaving_atom": 100}, {"atoms": "Si2–Si3", "group": "SiH₃", "length_ang": 2.348, "bond_order": 0.98, "charge": 0.42, "angle_from_the_leaving_atom": 100}, {"atoms": "Si2–Si4", "group": "SiH₃", "length_ang": 2.347, "bond_order": 0.98, "charge": 0.43, "angle_from_the_leaving_atom": 99}, {"atoms": "Si2–F6", "group": "F", "length_ang": 3.278, "bond_order": 0, "charge": -0.65, "hydrogen_bonds_accepted": 4, "angle_from_the_leaving_atom": 178}], "other_imaginary_modes_counted_as_real_per_cm": ["41i"]}, {"point": "intermediate 1", "what": "an adduct", "molecules": "Si₄H₉BrF⁻ + 4 H₂O", "free_energy_at_25_C_kJ_per_mol": {"ωB97M-V": -22.8, "PBE0-D3(BJ)": -12.4, "r²SCAN-D4": -15.8, "LC-ωPBE-D3(BJ)": -9.2, "ωB97M-V in C-PCM": -38.6}, "energy_without_thermal_terms_by_ωB97M-V_kJ_per_mol": -107.8, "centre": "Si2", "centre's_charge": 0.46, "centre's_neighbours": [{"atoms": "Si2–Br5", "group": "Br, which leaves", "length_ang": 2.945, "bond_order": 0.23, "charge": -0.71, "hydrogen_bonds_accepted": 0}, {"atoms": "Si2–Si1", "group": "SiH₃", "length_ang": 2.342, "bond_order": 0.97, "charge": 0.38, "angle_from_the_leaving_atom": 79}, {"atoms": "Si2–Si3", "group": "SiH₃", "length_ang": 2.343, "bond_order": 0.97, "charge": 0.38, "angle_from_the_leaving_atom": 79}, {"atoms": "Si2–Si4", "group": "SiH₃", "length_ang": 2.342, "bond_order": 0.97, "charge": 0.4, "angle_from_the_leaving_atom": 79}, {"atoms": "Si2–F6", "group": "F", "length_ang": 1.716, "bond_order": 0.48, "charge": -0.61, "hydrogen_bonds_accepted": 1, "angle_from_the_leaving_atom": 179}]}, {"point": "held point 2", "what": "No clearly lower saddle was found for this part, in which Si2–Br5 breaks. So B3LYP-D4 held that bond at a series of lengths, and relaxed each structure from its neighbour, starting from an arrangement that the learned potential had searched for. All of that scan lies under a minimum with the bond whole, in another arrangement, so this is that minimum, with the bond held. Any barrier between the two arrangements isn't counted.", "scan's_lengths_ang": [2.95, 3.06], "scan's_B3LYP-D4_energies_above_a_minimum_with_the_bond_whole_kJ_per_mol": [-0.2, -1.6], "free_energy_at_25_C_kJ_per_mol": {"ωB97M-V": -22.3, "PBE0-D3(BJ)": -11.9, "r²SCAN-D4": -15.2, "LC-ωPBE-D3(BJ)": -8.6, "ωB97M-V in C-PCM": -38.0}, "energy_without_thermal_terms_by_ωB97M-V_kJ_per_mol": -107.8, "centre": "Si2", "centre's_charge": 0.46, "centre's_neighbours": [{"atoms": "Si2–Br5", "group": "Br, which leaves", "length_ang": 2.945, "bond_order": 0.23, "charge": -0.71, "hydrogen_bonds_accepted": 0}, {"atoms": "Si2–Si1", "group": "SiH₃", "length_ang": 2.342, "bond_order": 0.97, "charge": 0.38, "angle_from_the_leaving_atom": 79}, {"atoms": "Si2–Si3", "group": "SiH₃", "length_ang": 2.343, "bond_order": 0.97, "charge": 0.38, "angle_from_the_leaving_atom": 79}, {"atoms": "Si2–Si4", "group": "SiH₃", "length_ang": 2.342, "bond_order": 0.97, "charge": 0.4, "angle_from_the_leaving_atom": 79}, {"atoms": "Si2–F6", "group": "F", "length_ang": 1.716, "bond_order": 0.48, "charge": -0.61, "hydrogen_bonds_accepted": 1, "angle_from_the_leaving_atom": 179}]}, {"point": "the products' complex", "molecules": "Si₄H₉F + Br⁻ + 4 H₂O", "free_energy_at_25_C_kJ_per_mol": {"ωB97M-V": -28.1, "PBE0-D3(BJ)": -17.8, "r²SCAN-D4": -19.2, "LC-ωPBE-D3(BJ)": -16.2, "ωB97M-V in C-PCM": -40.4}, "energy_without_thermal_terms_by_ωB97M-V_kJ_per_mol": -108.4, "centre": "Si2", "centre's_charge": 0.51, "centre's_neighbours": [{"atoms": "Si2–Br5", "group": "Br, which leaves", "length_ang": 3.144, "bond_order": 0.14, "charge": -0.67, "hydrogen_bonds_accepted": 2}, {"atoms": "Si2–Si1", "group": "SiH₃", "length_ang": 2.35, "bond_order": 0.97, "charge": 0.39}, {"atoms": "Si2–Si3", "group": "SiH₃", "length_ang": 2.348, "bond_order": 0.97, "charge": 0.38}, {"atoms": "Si2–Si4", "group": "SiH₃", "length_ang": 2.35, "bond_order": 0.97, "charge": 0.39}, {"atoms": "Si2–F6", "group": "F", "length_ang": 1.682, "bond_order": 0.53, "charge": -0.62, "hydrogen_bonds_accepted": 0}]}], "barrier": {"at_25_C_kJ_per_mol": {"ωB97M-V": 39.6, "PBE0-D3(BJ)": 47.9, "r²SCAN-D4": 41.0, "LC-ωPBE-D3(BJ)": 45.2, "ωB97M-V in C-PCM": 45.4}, "range_over_the_methods_kJ_per_mol": 8.3, "that_range_as_percent_of_ωB97M-V's_barrier": 21, "by_ωB97M-V_it_runs": "from the separate reactants to held point 1", "its_parts_by_ωB97M-V_kJ_per_mol": {"energy_in_a_vacuum": -75.6, "the_continuum": 43.3, "zero_point_energy": 9.9, "thermal_enthalpy": -1.3, "minus_T_times_entropy": 63.4}, "the_same_rise_by_the_structures'_B3LYP-D4_kJ_per_mol": 52.8}, "rates": [{"celsius": 25, "barrier_by_ωB97M-V_kJ_per_mol": 39.6, "log10_of_the_rate_per_second_with_1_mol_per_L_of_etchant": {"ωB97M-V": 5.8, "PBE0-D3(BJ)": 4.4, "r²SCAN-D4": 5.6, "LC-ωPBE-D3(BJ)": 4.9, "ωB97M-V in C-PCM": 4.8}, "log10_of_the_dilute_rate_constant_from_the_separate_reactants_by_ωB97M-V_L_per_mol_s": 5.8}, {"celsius": 80, "barrier_by_ωB97M-V_kJ_per_mol": 51.1, "log10_of_the_rate_per_second_with_1_mol_per_L_of_etchant": {"ωB97M-V": 5.3, "PBE0-D3(BJ)": 4.1, "r²SCAN-D4": 5.1, "LC-ωPBE-D3(BJ)": 4.5, "ωB97M-V in C-PCM": 4.5}}], "no_reactants'_complex": "By ωB97M-V at 25 °C, the lowest that was found lies above both the separate reactants and a saddle or held point that leads on from it, so it's left out, and the path starts from the separate reactants.", "net_reaction": {"about": "That bond's reaction with the neutral reagent, between separate molecules in the continuum with no explicit water, each at 1 mol/L but for water, which is pure. Against eight measured equilibria, ωB97M-V's net reactions are 28 kJ/mol (109%) too favourable for the four in which HF replaces a borate's OH, and 6 (47%) off on average for the rest. Against the NBS tables (Wagman et al., J. Phys. Chem. Ref. Data 11, Suppl. 2, 1982), ωB97M-V in SMD hydrates a lone HF 14 kJ/mol (43%) too weakly, and a water 4 kJ/mol (16%) too strongly, which by itself makes the side with HF too high.", "smiles": "F + [SiH3][Si]([SiH3])([SiH3])Br >> Br + F[Si]([SiH3])([SiH3])[SiH3]", "free_energy_at_25_C_kJ_per_mol": {"ωB97M-V": -4.9, "PBE0-D3(BJ)": 5.1, "r²SCAN-D4": -7.2, "LC-ωPBE-D3(BJ)": -0.6, "CCSD(T)": -0.7, "ωB97M-V in C-PCM": -8.6}, "energy_without_thermal_terms_by_ωB97M-V_kJ_per_mol": 3.7}, "other_saddles_or_held_points": {"about": "These are the structures' own B3LYP-D4 energies, with no thermal terms, above the separate reactants. None is on the paths above.", "list": [{"between": ["the reactants' complex", "the products' complex"], "is_a_saddle": true, "energy_kJ_per_mol": 25.4, "changing_bonds_ang": ["Si–F 2.11"]}, {"between": ["the products' complex", "a side reaction's product"], "is_a_saddle": true, "energy_kJ_per_mol": 26.1, "changing_bonds_ang": ["Si–F 2.32", "Si–F 2.75"]}]}, "starts_in_the_search": 9043, "doubts": ["Some of these results are doubtful; see the notes after them."], "series": ["Si–Br, with H or SiH₃ on the centre, in which what changes is the number of SiH₃ groups on the centre", "Si(SiH₃)₃–Br with each etchant"], "structures_ang": {"the separate cluster": ["Si 1.921 -0.595 1.038", "Si -0.146 0.277 0.353", "Si -1.798 -1.371 0.111", "Si 0.032 1.670 -1.526", "Br -0.856 1.632 2.076", "H 1.742 -1.371 2.292", "H 2.877 0.517 1.278", "H 2.455 -1.486 -0.024", "H -1.923 -2.139 1.376", "H -3.098 -0.729 -0.208", "H -1.415 -2.291 -0.992", "H 0.496 0.867 -2.688", "H -1.294 2.265 -1.833", "H 1.008 2.754 -1.251"], "held point 1": ["Si 0.403 0.137 -2.767", "Si 0.168 1.638 -0.979", "Si -1.993 1.855 -0.087", "Si 1.977 1.875 0.498", "Br 0.345 3.668 -2.125", "F 0.037 -1.208 0.644", "O 0.010 -3.426 2.090", "O -0.437 0.343 2.721", "O 2.423 -1.543 -0.411", "O -2.102 -1.994 -0.678", "H -0.645 0.478 -3.767", "H 0.263 -1.287 -2.390", "H 1.735 0.360 -3.386", "H -1.990 2.978 0.887", "H -2.898 2.208 -1.213", "H -2.503 0.631 0.570", "H 3.209 2.020 -0.321", "H 2.154 0.763 1.457", "H 1.762 3.138 1.252", "H 0.016 -2.603 1.540", "H -0.713 -3.957 1.725", "H -1.377 0.221 2.916", "H -0.269 -0.234 1.931", "H 3.045 -1.426 0.322", "H 1.529 -1.408 -0.004", "H -2.846 -1.563 -0.234", "H -1.301 -1.665 -0.193"], "intermediate 1": ["Si 1.521 -2.379 0.289", "Si 1.436 -0.400 -0.960", "Si -0.686 0.371 -1.586", "Si 3.141 -0.112 -2.540", "Br 0.672 -2.401 -2.981", "F 1.873 0.758 0.228", "O -1.724 2.876 1.905", "O 0.149 0.901 2.438", "O -3.574 0.938 1.264", "O -1.783 -0.995 2.018", "H 0.185 -3.025 0.383", "H 2.499 -3.353 -0.257", "H 1.947 -2.069 1.688", "H -1.754 -0.612 -1.276", "H -1.007 1.621 -0.835", "H -0.743 0.710 -3.031", "H 3.949 -1.346 -2.717", "H 2.611 0.315 -3.860", "H 4.078 0.958 -2.080", "H -2.437 2.249 1.623", "H -1.476 3.349 1.097", "H -1.006 -0.391 2.138", "H -0.445 1.667 2.249", "H 0.808 0.910 1.719", "H -3.719 0.888 0.307", "H -1.532 -1.601 1.304", "H -2.981 0.172 1.473"], "held point 2": ["Si 1.521 -2.379 0.289", "Si 1.436 -0.400 -0.960", "Si -0.686 0.371 -1.586", "Si 3.141 -0.112 -2.540", "Br 0.672 -2.401 -2.981", "F 1.873 0.758 0.228", "O -1.724 2.876 1.905", "O 0.149 0.901 2.438", "O -3.574 0.938 1.264", "O -1.783 -0.995 2.018", "H 0.185 -3.025 0.383", "H 2.499 -3.353 -0.257", "H 1.947 -2.069 1.688", "H -1.754 -0.612 -1.276", "H -1.007 1.621 -0.835", "H -0.743 0.710 -3.031", "H 3.949 -1.346 -2.717", "H 2.611 0.315 -3.860", "H 4.078 0.958 -2.080", "H -2.437 2.249 1.623", "H -1.476 3.349 1.097", "H -1.006 -0.391 2.138", "H -0.445 1.667 2.249", "H 0.808 0.910 1.719", "H -3.719 0.888 0.307", "H -1.532 -1.601 1.304", "H -2.981 0.172 1.473"], "the products' complex": ["Si 0.193 -3.231 -0.461", "Si 1.818 -1.626 0.094", "Si 1.428 0.529 -0.752", "Si 2.540 -1.688 2.330", "Br -0.707 -0.679 1.711", "F 3.168 -2.140 -0.767", "O -0.996 3.779 -0.473", "O -0.940 2.686 2.088", "O -2.537 2.131 -2.028", "O -2.852 -0.302 -0.795", "H 0.814 -4.236 -1.374", "H -0.304 -3.966 0.730", "H -0.960 -2.637 -1.184", "H 2.467 0.826 -1.783", "H 0.107 0.642 -1.416", "H 1.542 1.572 0.298", "H 1.751 -2.642 3.149", "H 3.960 -2.150 2.360", "H 2.500 -0.348 2.969", "H -1.519 3.175 -1.058", "H -0.102 3.777 -0.847", "H -0.947 3.052 1.174", "H -0.839 1.721 1.967", "H -2.101 1.960 -2.877", "H -2.625 1.241 -1.604", "H -2.645 -1.033 -1.398", "H -2.214 -0.415 -0.054"]}, "notes_on_the_results": {"doubts": ["The highest point of the climb is held point 1, and no saddle, so the barrier is only a rough one."]}, "run_times": ["search by a learned potential (OrbMol-v2) plus a model of solvation (27 atoms): 723 s on 32 vCPUs (AMD EPYC).", "convergence of saddles, with the descents to their ends, by B3LYP-D4 in C-PCM water, in PySCF, 3 runs (27 atoms): 776 to 1,632 s each on 16 vCPUs (AMD EPYC, Intel Xeon).", "relaxation of the lowest candidates by B3LYP-D4 in C-PCM water, in PySCF, 3 runs (27 atoms): 372 to 435 s each on 16 vCPUs (AMD EPYC).", "vibrations by B3LYP-D4 in C-PCM water, in PySCF, 5 runs (27 atoms): 503 to 709 s each on 32 vCPUs (AMD EPYC, Intel Xeon).", "def2-TZVPD single points in PySCF, in four functionals in SMD water, and in ωB97M-V also in C-PCM and a vacuum, 10 runs (2 to 27 atoms): 11 to 1,293 s each on 4 vCPUs (AMD EPYC, Intel Xeon).", "search by a learned potential (OrbMol-v2) plus a model of solvation, 5 runs (13 to 27 atoms): 19 to 536 s each on 16 vCPUs (AMD EPYC, Intel Xeon).", "relaxed scan of a bond by B3LYP-D4 in C-PCM water, in PySCF (27 atoms): 160 s on 16 vCPUs (AMD EPYC).", "relaxation of the lowest candidates by B3LYP-D4 in C-PCM water, in PySCF (14 atoms): 30 s on 8 vCPUs (Intel Xeon).", "vibrations by B3LYP-D4 in C-PCM water, in PySCF, 2 runs (14 atoms): 146 to 174 s each on 16 vCPUs (AMD EPYC, Intel Xeon).", "relaxation of the lowest candidates by B3LYP-D4 in C-PCM water, in PySCF, 4 runs (2 to 14 atoms): 12 to 125 s each on 4 vCPUs (AMD EPYC).", "vibrations by B3LYP-D4 in C-PCM water, in PySCF, 3 runs (2 to 13 atoms): 7 to 176 s each on 4 vCPUs (AMD EPYC).", "search by a learned potential (OrbMol-v2) plus a model of solvation, 2 runs (2 atoms): 11 to 18 s each on 4 vCPUs (AMD EPYC)."]}